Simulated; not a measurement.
{"formula": "ScCdSn", "space_group": "Cmmm", "property": "relaxed structure and formation energy", "method": {"name": "r²SCAN", "program": "dft", "known_error": "On alloys and other crystals with few anions or none in our tests, it missed measured formation enthalpies by 0.05 eV per atom and volumes by 1.5% on average. Its competing phases and elements may have used any of our builds. Put on one zero, their energies agreed within 0.13 meV per atom in nine of ten, but about one magnetic run in fifty ended in another state."}, "notes": ["A learned potential took the relaxation's first steps, and DFT finished it. No distortion of lower symmetry was looked for, except any that an order of spins or orbitals brings, so the crystal may be unstable against one.", "The values with spin–orbit coupling rest on a further run, with no atom moved. All the others leave it out.", "The hull is built from a list of measured and predicted phases of these elements, in the same method. Most of those were relaxed by a learned potential and then loosely by DFT, which in a few left the potential's cell as it was.", "In our tests the cohesive energies of 22 transition metals missed by 0.4 eV per atom on average, and a compound carries its elements' errors in proportion.", "The states at the Fermi level are averaged over about 0.1 eV.", "A label such as Cd1 counts that element's sites, in the structure's order.", "The formation energy is relative to hcp Sc (ferromagnetic in r²SCAN, unlike the real metal; the moments lower that metal by about 40 meV per Sc atom), hcp Cd and grey Sn.", "Our list of phases has no other structure of this formula, so none was compared.", "r²SCAN puts grey tin, the reference for Sn, about 0.1 eV per atom too far below white tin, the metal (against the real difference in Mehl et al., arXiv:2010.07168). So a metal's formation energy can be about 0.1 eV too high for each Sn atom, as our fit to measured intermetallics also finds, with a wide scatter. That changes its energy above the hull only where elemental Sn is a competing phase."], "structure": {"cell": {"a": 4.324, "b": 14.389, "c": 4.264}, "sites": [["Sc", "4i", 0, 0.3399, 0], ["Cd", "2a", 0, 0, 0], ["Cd", "2c", 0.5, 0, 0.5], ["Sn", "4j", 0, 0.1677, 0.5]], "relaxed_in": "r²SCAN", "before_relaxation": {"source": "a calculated one from the Open Quantum Materials Database", "space_group": "Cmmm", "cell": {"a": 4.343, "b": 14.422, "c": 4.288}, "sites": [["Sc", "4i", 0, 0.3396, 0], ["Cd", "2a", 0, 0, 0], ["Cd", "2c", 0.5, 0, 0.5], ["Sn", "4j", 0, 0.1685, 0.5]]}}, "values": {"formation_energy_eV_per_atom": -0.444, "energy_above_hull_meV_per_atom": 26, "cohesive_energy_eV_per_atom": 3.23, "band_gap_eV": 0.0, "states_at_fermi_level_per_eV_per_atom": 0.43, "unenhanced_sommerfeld_coefficient_mJ_per_K2_per_mol_of_atoms": 1.02, "density_g_per_cm3": 6.91, "volume_Å3_per_atom": 22.11, "magnetic_order": "none", "formation_energy_with_spin_orbit_eV_per_atom": -0.445, "band_gap_with_spin_orbit_eV": 0.0, "states_at_fermi_level_with_spin_orbit_per_eV_per_atom": 0.43, "dimensions_of_bonding": 3, "is_polar": false, "nearest_neighbours_Å": {"Cd–Cd": 3.04, "Sc–Sn": 3.04}, "neighbours": {"Sc": "6 Sn (4 at 3.04 and 2 at 3.27 Å), 4 Cd (2 at 3.14 and 2 at 3.16 Å) and 2 Sc at 3.37 Å [cuboctahedron]", "Cd1": "4 Cd at 3.04 Å, 4 Sc at 3.16 Å and 4 Sn at 3.22 Å [cuboctahedron]", "Cd2": "4 Cd at 3.04 Å, 4 Sc at 3.14 Å and 4 Sn at 3.24 Å [cuboctahedron]", "Sn": "6 Sc (4 at 3.04 and 2 at 3.27 Å), 2 Sn at 3.21 Å and 4 Cd (2 at 3.22 and 2 at 3.24 Å) [cuboctahedron]"}, "lowest_mixture_of_other_formulas": [{"formula": "ScCd2Sn", "space_group": "P4/mmm", "share_of_atoms": 0.667, "formation_energy_eV_per_atom": -0.358, "structure_is_from": "OQMD"}, {"formula": "ScSn", "space_group": "I4_1/amd", "share_of_atoms": 0.333, "formation_energy_eV_per_atom": -0.695, "structure_is_by_analogy": true}], "energy_above_that_mixture_meV_per_atom": 26}, "notes_on_the_results": {"notes": ["The relaxed crystal is itself among the listed phases, one from OQMD.", "No lower state came from starting with parallel or opposed spins."]}, "run_times": {"relaxation_and_ground_state": ["The learned potential PET-MAD, first guess at the structure, which DFT may not use (6 atoms): 12 s on 4 vCPUs (Intel Xeon).", "r²SCAN single point, 13 runs: from 5 s (6 atoms, 280 k-points, light settings) to 26 s (12 atoms, 135 k-points, spin-polarised, light settings) on 4 vCPUs (Intel Xeon), summing to 3.2 min.", "r²SCAN single point (12 atoms, 144 k-points, spin-polarised, light settings): 21 s on 16 vCPUs (Intel Xeon).", "r²SCAN relaxation (6 atoms, 270 k-points, 6 steps): 12 s on 4 vCPUs (Intel Xeon).", "r²SCAN relaxation (6 atoms, 672 k-points, 4 steps): 18 s on 16 vCPUs (Intel Xeon).", "r²SCAN single point with band energies (6 atoms, 336 k-points, bands at 286 k-points): 9 s on 16 vCPUs (Intel Xeon).", "r²SCAN single point with density of states (6 atoms, 189 k-points, 1,512-point k-mesh for the density of states): 15 s on 4 vCPUs (Intel Xeon).", "r²SCAN+SOC single point with density of states (6 atoms, 189 k-points, 1,512-point k-mesh for the density of states): 29 s on 16 vCPUs (Intel Xeon).", "Together these used 36 vCPU-minutes."]}}